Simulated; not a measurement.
{"material": "amorphous SiO₂/largely crystalline HfO₂ with an oxide layer of 50% Tc and 50% Y, at 3.6×10¹⁴ cations/cm²", "family": "thinner and thicker dipole layers between amorphous silica and largely crystalline hafnia", "design": {"dopant": "Tc", "codopant": "Y", "share": 50, "cations": 4}, "added_cations_1e14_per_cm2": {"Tc": 1.81, "Y": 1.81}, "method": "Learned potentials made this structure. NEP89 quenched the two films, and PET-MAD relaxed them, and then, with every mass set to 25 u, melted the middle of the stack at 5000 K, held it at 3200 K for 4.5 ps, cooled it to 1400 K in 9 ps and then to 100 K, and relaxed it. r²SCAN at 500 eV (PAW, Γ point, dipole correction) then relaxed it for up to 12 steps, towards 0.12 eV/Å. Atoms tagged 0 stayed where the potentials put them, and those tagged 2 moved as one body. The undoped stacks' and crystalline oxides' values were calculated beforehand in the DFT code, with the same PAW files. A threshold shift is the vacuum step of a blank, which is the same stack with a layer of HfO₂, less this stack's. In trials with Tc alone, at eight cations a cell, no chain of bonds joined the silica to the hafnia in 8 of 11 cells. The shift of such a cell is that of two separate faces with the oxide between them, and not of a bonded gate stack. The blank's layer has as many cations as this one. What HSE06 adds to the blank is taken from a blank with eight. No cell was tested for whether bonds still join the silica to the hafnia.", "check_against_measurements": "At this dose the method failed its check. With La, Al and Y, mean shifts from the blank were 0.165 V off, where predicting no shift gives 0.166, though the three came out in the measured order. From the stack with no layer, which wasn't the check's zero, they were 0.05 V off. The measured values were interpolated or scaled from other doses, and the other elements and quantities are unchecked at this one. No measured shift was compared for Tc. Measured with Y alone, in other stacks: −0.14 V for 0.1 nm of its oxide, and −0.22 V for 0.7 nm (Zheng et al., IEEE Transactions on Electron Devices, 2022).", "limits": "There is no silicon channel, gate metal or fixed charge, and the layer was put at the interface by hand. The potentials have no explicit long-range electrostatics. PET-MAD's energies favour large dipoles more than r²SCAN's do, so it probably exaggerates differences between layers. The slab's free faces can set its gap. The melt's height is fixed by an assumed volume for each oxide, which the added thickness mostly repeats.", "note": "This is one small glass. Its step scatters from glass to glass by 0.6 to 1.2 V, depending on the layer, so only the mean of many is a prediction. A state's shares are as the DFT code divides it among the atoms, and another division would give other shares.", "zero_of_the_shifts": "The blank only adds HfO₂ to HfO₂, which should shift nothing, yet its vacuum step lies 0.21 ± 0.05 V from that of the stack with no layer, for an unknown cause. So the zero of these shifts is unsure by about that much, and those from the blank were mostly more negative than the measured ones.", "threshold_shift_of_all_cells_V": {"mean": -0.266, "standard_error": 0.083, "cells": 114, "mean_from_the_stack_with_no_layer": -0.044}, "r2SCAN": {"vacuum_step_hafnia_less_silica_eV": -1.203, "slab_gap_eV": 1.159, "highest_filled_state_shares": {"O": 0.95, "Si": 0.02, "Hf": 0.02, "Y": 0.01, "Tc": 0.0}, "lowest_empty_state_shares": {"O": 0.46, "Si": 0.01, "Hf": 0.01, "Y": 0.02, "Tc": 0.51}, "threshold_shift_V": -1.168, "largest_force_left_eV_per_angstrom": 2.013, "dopants": {"Tc": {"effective_coordination_number": 4.29, "oxygen_bond_angstrom": 1.729, "share_of_its_oxygens_on_Si": 0.22, "share_of_its_oxygens_on_Hf": 0.22}, "Y": {"effective_coordination_number": 5.08, "oxygen_bond_angstrom": 2.22, "share_of_its_oxygens_on_Si": 0.18, "share_of_its_oxygens_on_Hf": 0.55}}, "Si_O_Si_bridges": 42, "oxygens_on_one_Si": 12, "O_O_bonds": 0}, "structure_from_the_learned_potentials": {"cell_angstrom": [10.5, 10.5, 29.0], "elements": "O O Si O Si Si Si O O O O Si O O O O O O O Si O Si O Si O Si Si O O Si O Si O O O O O Si O O Si O Si Si O O Si O O O O Si Si O O O Si O Si O O O O O O O O Si O Si Si O O O O O Hf O O Hf Hf Hf O O Hf O O O O O Hf O O Hf Hf Hf Hf O O O O O Hf O Hf O O O Hf O O O O O O O Hf Hf Hf Hf Hf O Hf Hf O O O O O O Hf O O Hf O O O Hf O O Hf O O O O Y O O Y O O Tc O Tc O O O O", "tags": "10101110010010010110101010010010010000111011101000000100111001110110001011212111111121122221121212111121122121122222111111212111111121111221111111111111111111", "positions_angstrom": [[3.629, 1.652, 10.084], [4.858, 1.587, 7.622], [5.86, 6.592, 10.06], [4.294, 5.002, 6.701], [9.072, 3.548, 9.752], [3.552, 4.074, 13.967], [2.329, 10.095, 11.515], [9.667, 4.363, 6.105], [8.791, 8.791, 8.248], [7.339, 4.106, 12.814], [9.619, 6.216, 7.768], [8.195, 3.984, 6.726], [4.285, 6.657, 10.752], [8.882, 0.385, 5.154], [7.023, 5.058, 6.37], [7.87, 2.889, 10.607], [2.601, 3.229, 5.889], [7.128, 7.759, 17.664], [7.498, 1.501, 12.859], [2.325, 1.642, 5.99], [3.885, 10.224, 15.38], [7.65, 1.052, 6.0], [3.36, 0.597, 12.303], [9.894, 7.629, 8.505], [3.233, 9.257, 10.414], [5.708, 5.776, 6.958], [1.197, 8.036, 6.229], [9.07, 6.266, 12.418], [0.794, 8.129, 7.826], [0.125, 5.529, 6.675], [5.837, 8.254, 9.923], [8.999, 10.402, 8.254], [2.305, 1.253, 7.593], [1.606, 9.036, 12.438], [0.942, 1.291, 5.247], [7.701, 0.554, 7.552], [5.988, 5.991, 8.545], [3.509, 1.893, 8.5], [1.227, 7.293, 14.617], [6.92, 6.382, 13.916], [4.783, 9.05, 14.686], [0.524, 9.231, 5.376], [4.186, 8.107, 9.93], [3.966, 1.957, 11.66], [10.134, 5.336, 15.561], [8.339, 3.732, 8.323], [10.142, 6.214, 11.172], [3.242, 3.494, 8.509], [4.696, 9.592, 7.066], [5.389, 7.23, 6.296], [7.774, 2.646, 5.947], [4.857, 0.524, 6.364], [4.173, 8.086, 6.973], [6.855, 5.968, 11.128], [3.883, 7.493, 8.467], [3.593, 0.827, 5.381], [7.024, 2.768, 11.949], [1.252, 0.438, 10.636], [7.551, 5.726, 12.591], [1.544, 5.079, 7.335], [6.196, 0.616, 5.466], [9.43, 7.965, 15.95], [6.292, 9.602, 14.547], [9.975, 7.433, 10.102], [0.556, 6.672, 5.608], [9.208, 0.249, 9.81], [1.124, 6.242, 11.756], [10.387, 0.167, 5.734], [2.803, 8.039, 6.113], [2.924, 4.26, 7.104], [10.288, 1.098, 10.666], [10.269, 0.291, 7.344], [5.062, 2.594, 20.609], [8.509, 1.011, 21.005], [6.108, 4.348, 22.022], [3.212, 4.221, 19.15], [1.834, 6.094, 22.999], [5.082, 6.108, 20.526], [2.631, 3.528, 15.19], [1.588, 6.103, 19.056], [6.058, 5.662, 15.565], [3.673, 0.507, 17.196], [4.061, 8.326, 13.451], [8.51, 7.84, 21.038], [9.519, 0.845, 22.777], [3.156, 0.934, 19.317], [9.86, 6.122, 18.119], [6.107, 0.847, 22.03], [8.305, 2.595, 23.124], [3.163, 7.846, 22.961], [6.996, 6.1, 21.404], [4.996, 2.396, 17.168], [1.81, 5.082, 17.18], [1.834, 9.591, 23.003], [4.059, 7.824, 21.113], [6.997, 2.596, 21.405], [1.673, 2.552, 19.348], [8.303, 6.09, 23.12], [7.485, 2.741, 19.144], [0.553, 4.34, 19.637], [7.661, 9.654, 19.524], [2.551, 6.069, 21.071], [9.52, 4.346, 22.764], [0.43, 0.953, 19.581], [6.987, 2.616, 17.147], [3.159, 0.843, 22.95], [0.082, 2.587, 22.061], [4.983, 4.166, 14.85], [6.997, 9.597, 21.408], [8.574, 4.173, 21.014], [9.227, 10.414, 14.637], [8.302, 9.591, 23.13], [0.081, 6.093, 22.064], [0.081, 9.591, 22.072], [6.106, 7.847, 22.031], [0.794, 4.34, 23.837], [4.115, 4.36, 21.096], [4.116, 0.828, 21.114], [5.055, 7.759, 17.836], [9.063, 4.428, 19.026], [3.588, 4.042, 17.086], [5.058, 7.725, 15.798], [9.519, 7.846, 22.773], [8.832, 7.775, 19.02], [3.161, 4.347, 22.949], [5.028, 9.559, 20.598], [2.1, 9.887, 17.506], [9.685, 2.84, 17.819], [9.84, 9.523, 18.333], [7.296, 4.532, 16.636], [2.434, 7.246, 12.917], [2.506, 9.522, 21.078], [0.793, 0.846, 23.846], [8.908, 0.732, 18.981], [9.671, 4.899, 10.346], [1.323, 7.476, 17.264], [10.327, 2.519, 14.289], [1.832, 2.592, 22.997], [0.792, 7.84, 23.844], [7.981, 2.176, 15.202], [1.329, 9.593, 19.235], [7.727, 5.991, 19.52], [0.541, 7.741, 19.714], [2.596, 2.637, 21.159], [3.371, 7.61, 19.078], [0.597, 3.401, 16.165], [3.256, 5.586, 13.606], [7.775, 0.752, 17.276], [7.545, 9.395, 16.178], [10.324, 2.515, 9.856], [2.202, 2.355, 17.404], [0.272, 6.894, 16.018], [3.418, 3.147, 12.636], [8.989, 1.446, 13.937], [5.106, 9.714, 17.701], [5.532, 2.333, 11.609], [4.783, 5.679, 17.228], [9.861, 1.2, 12.232]]}, "structure_after_r2SCAN": {"cell_angstrom": [10.5, 10.5, 29.0], "elements": "O O Si O Si Si Si O O O O Si O O O O O O O Si O Si O Si O Si Si O O Si O Si O O O O O Si O O Si O Si Si O O Si O O O O Si Si O O O Si O Si O O O O O O O O Si O Si Si O O O O O Hf O O Hf Hf Hf O O Hf O O O O O Hf O O Hf Hf Hf Hf O O O O O Hf O Hf O O O Hf O O O O O O O Hf Hf Hf Hf Hf O Hf Hf O O O O O O Hf O O Hf O O O Hf O O Hf O O O O Y O O Y O O Tc O Tc O O O O", "tags": "10101110010010010110101010010010010000111011101000000100111001110110001011212111111121122221121212111121122121122222111111212111111121111221111111111111111111", "positions_angstrom": [[3.75, 1.716, 10.076], [4.858, 1.587, 7.622], [5.908, 6.497, 10.087], [4.294, 5.002, 6.701], [9.076, 3.421, 9.714], [3.768, 3.904, 13.938], [2.487, 10.005, 11.203], [9.667, 4.363, 6.105], [8.791, 8.791, 8.248], [7.413, 3.791, 12.726], [9.619, 6.216, 7.768], [8.195, 3.984, 6.726], [4.256, 6.71, 10.682], [8.882, 0.385, 5.154], [7.023, 5.058, 6.37], [7.922, 2.628, 10.522], [2.601, 3.229, 5.889], [6.912, 6.927, 16.977], [7.772, 1.175, 12.819], [2.325, 1.642, 5.99], [3.927, 10.05, 15.044], [7.65, 1.052, 6.0], [3.329, 0.487, 12.209], [9.894, 7.629, 8.505], [3.626, 9.559, 10.101], [5.708, 5.776, 6.958], [1.197, 8.036, 6.229], [9.017, 6.095, 12.378], [0.794, 8.129, 7.826], [0.125, 5.529, 6.675], [5.991, 8.14, 9.948], [8.999, 10.402, 8.254], [2.305, 1.253, 7.593], [1.857, 8.642, 11.735], [0.942, 1.291, 5.247], [7.701, 0.554, 7.552], [5.988, 5.991, 8.545], [3.509, 1.893, 8.5], [1.463, 7.43, 14.115], [7.073, 5.923, 14.088], [4.673, 8.711, 14.483], [0.524, 9.231, 5.376], [4.355, 8.204, 9.825], [4.117, 1.781, 11.647], [10.723, 4.975, 14.991], [8.339, 3.732, 8.323], [10.112, 6.081, 11.136], [3.242, 3.494, 8.509], [4.696, 9.592, 7.066], [5.389, 7.23, 6.296], [7.774, 2.646, 5.947], [4.857, 0.524, 6.364], [4.173, 8.086, 6.973], [6.697, 5.775, 11.254], [3.883, 7.493, 8.467], [3.593, 0.827, 5.381], [7.191, 2.395, 11.922], [1.374, 0.372, 10.39], [7.553, 5.425, 12.631], [1.544, 5.079, 7.335], [6.196, 0.616, 5.466], [9.456, 7.417, 15.416], [6.267, 9.007, 14.464], [9.967, 7.342, 10.1], [0.556, 6.672, 5.608], [9.274, 0.207, 9.803], [1.092, 5.949, 11.709], [10.387, 0.167, 5.734], [2.803, 8.039, 6.113], [2.924, 4.26, 7.104], [10.425, 1.033, 10.559], [10.269, 0.291, 7.344], [5.156, 1.821, 20.346], [8.584, 0.204, 20.734], [6.188, 3.588, 21.764], [3.357, 3.443, 18.962], [1.913, 5.334, 22.741], [5.136, 5.355, 20.314], [2.769, 3.227, 15.041], [1.588, 5.334, 18.917], [6.504, 5.228, 15.873], [3.743, 0.042, 16.942], [4.136, 8.135, 13.088], [8.609, 7.102, 20.79], [9.598, 0.086, 22.519], [3.18, 0.195, 19.056], [10.004, 5.317, 18.003], [6.186, 0.088, 21.771], [8.384, 1.836, 22.865], [3.243, 7.086, 22.702], [7.076, 5.34, 21.146], [5.112, 1.85, 16.949], [1.945, 4.444, 17.172], [1.913, 8.832, 22.744], [4.148, 7.074, 20.867], [7.077, 1.837, 21.146], [1.689, 1.838, 19.059], [8.382, 5.33, 22.861], [7.593, 1.97, 18.923], [0.646, 3.611, 19.562], [7.782, 8.824, 19.199], [2.625, 5.349, 20.828], [9.6, 3.586, 22.506], [0.564, 0.149, 19.346], [7.098, 1.906, 16.969], [3.239, 0.084, 22.692], [0.162, 1.828, 21.802], [5.129, 3.936, 14.895], [7.076, 8.838, 21.149], [8.597, 3.473, 20.772], [9.269, 9.984, 14.409], [8.382, 8.832, 22.872], [0.161, 5.333, 21.805], [0.16, 8.832, 21.814], [6.186, 7.088, 21.773], [0.873, 3.581, 23.578], [4.206, 3.586, 20.848], [4.184, 0.075, 20.853], [4.81, 7.37, 17.459], [9.116, 3.692, 18.814], [3.778, 3.528, 16.9], [4.413, 7.441, 15.569], [9.598, 7.086, 22.514], [9.068, 7.046, 18.822], [3.241, 3.588, 22.69], [5.128, 8.802, 20.306], [2.334, 9.141, 17.2], [10.008, 2.127, 17.758], [9.967, 8.771, 17.977], [7.621, 3.852, 16.802], [2.742, 6.918, 12.4], [2.62, 8.798, 20.849], [0.873, 0.086, 23.588], [9.081, -0.046, 18.723], [9.59, 4.794, 10.314], [1.322, 6.81, 16.741], [10.804, 1.726, 14.279], [1.912, 1.833, 22.739], [0.872, 7.08, 23.586], [8.43, 1.929, 15.117], [1.575, 8.865, 18.938], [7.796, 5.344, 19.242], [0.605, 7.074, 19.454], [2.66, 1.855, 20.904], [3.269, 7.057, 18.846], [0.747, 2.974, 16.0], [3.358, 5.38, 13.494], [7.987, 0.143, 16.993], [7.661, 8.778, 15.924], [10.383, 2.462, 9.768], [2.32, 1.762, 17.133], [0.504, 6.643, 15.304], [3.738, 3.029, 12.572], [9.315, 1.048, 13.834], [5.257, 9.298, 17.434], [5.713, 1.876, 11.689], [4.885, 5.212, 17.152], [10.145, 1.111, 12.145]]}, "run_times": ["melt and quench of 2 cells with the learned potential PET-MAD, 64 runs (158 atoms): 2,080 to 5,128 s each on 4 vCPUs (AMD EPYC, Intel Xeon).", "r²SCAN relaxation, 128 runs (158 atoms): 125 to 677 s each on 16 vCPUs (AMD EPYC, Intel Xeon).", "HSE06 single point, 3 runs (158 atoms): 720 to 1,061 s each on 16 vCPUs (AMD EPYC)."]}